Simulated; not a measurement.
{"formula": "SrNb4O11", "space_group": "P6_322", "property": "vacancy", "of": {"defect": "Nb vacancy", "site": ["Nb", "6g", 0.6446, 0, 0], "charge": 0}, "method": {"name": "r²SCAN supercell, relaxed in a fixed cell", "program": "dft", "known_error": "In 25 pure metals the vacancy's energy was 0.3 eV from the measured one on average and up to 1.1 eV off, and five vacancies other than O's in compounds with a gap were 0.2 to 1.1 eV too low; no alloy or metallic compound was checked, and of magnetic compounds only two oxides, whose O vacancies were 0.3 and 0.9 eV too high."}, "notes": ["It is in a supercell of 96 atoms that repeats every 10.9 Å.", "In the compound the chemical potential of Nb is at most its element's, and wherever it is lower, the vacancy costs less by as much.", "Only the neutral defect was calculated, though in a crystal with a gap a charged one may cost less.", "An element's sites are numbered in the order in which the structure lists them.", "The remaining notes are on the crystal's structure and ground state.", "In a wide-gap oxide of Ti, V, Nb, Ta, Mo or W, the gap in r²SCAN is typically 0 to 15% below the measured edge of absorption, by our tests."], "values": {"formation_energy_with_its_atom_put_in_its_element_eV": 13.7, "the_same_with_no_atom_moved_eV": 19.58, "element_as": "bcc Nb (space group Im-3m)", "change_of_net_moment_muB": 1.0}, "structure": {"cell": {"a": 6.28, "c": 12.35}, "sites": [["Sr", "2c", "1/3", "2/3", 0.25], ["Nb", "2d", "1/3", "2/3", 0.75], ["Nb", "6g", 0.6446, 0, 0], ["O", "4f", "1/3", "2/3", 0.0346], ["O", "6g", 0.2425, 0, 0], ["O", "12i", 0.0626, 0.4367, 0.6538]], "relaxed_in": "r²SCAN", "starting_structure": "a guess, made by putting other elements into another crystal's structure, and relaxing or resizing it with learned potentials"}, "ground_state": {"method": "r²SCAN", "program": "dft", "energy_above_hull_meV_per_atom": 0, "magnetic_order": "none"}, "notes_on_the_results": {"notes": ["Of the sites that DFT relaxed, the cheapest is Nb2.", "Relaxing moves the nearest atoms: 6 O by between 0.57 Å inwards and 0.21 Å outwards. That counts only the distance from the site, and the whole move is up to 1.81 Å. The distances that shorten by 0.4 Å or more, to under 3.6 Å, are 1 O–O from 3.09 to 1.31 Å, 1 O–O from 2.64 to 1.36 Å, 1 O–Sr from 3.93 to 3.49 Å, 1 Nb–O from 3.75 to 3.15 Å, 1 Nb–O from 5.00 to 3.54 Å, 1 O–O from 2.78 to 2.24 Å and 6 more, which may include new bonds. One further O atom moves by 0.7 Å.", "The crystal's gap in r²SCAN is 3.22 eV, and the vacancy leaves 1.0 empty states in it, about 1.7 eV above the valence band.", "One O lies 8.6 Å away, about as far as the supercell reaches, yet its bond to one Nb, which is 7.4 Å from the defect, goes from 1.98 to 1.86 Å. So the distortion may be that of the defect and its copies together, and a lone one's may differ. A learned potential (PET-OMat) gave DFT its first guess. It also pushed the atoms around this vacancy to look for other minima, and the lowest that it reached in that way led DFT to the form that counts. Such a search can miss a still lower one. Ten further starting structures for DFT, on one of the sites, had a new bond or two between the vacancy's anions, or one anion moved into the empty site. Those gave no clearly lower form. Also relaxed: Nb2 from a starting structure with an anion in the empty site, 0.08 eV higher (its largest move is O's 1.62 Å and its shortest new contact is O–O at 1.27 Å); Nb2 from a starting structure with an anion in the empty site, 0.22 eV higher (its largest move is O's 2.08 Å and its shortest new contact is O–O at 1.32 Å); Nb2 from a starting structure with bonded anions, 0.26 eV higher (its largest move is O's 1.86 Å and its shortest new contact is O–O at 1.30 Å); Nb2 from a starting structure with bonded anions, 0.83 eV higher; Nb2 from its first guess, 1.19 eV higher; Nb2 from a starting structure with bonded anions, 1.54 eV higher; Nb2 from a starting structure with bonded anions, 1.60 eV higher; Nb2 from a starting structure with an anion in the empty site, 1.77 eV higher; Nb2 from a starting structure with bonded anions, 1.85 eV higher; Nb2 from the undistorted crystal, 3.26 eV higher. A further site was relaxed only with that potential, which puts Nb1 higher, though it can misrank them."]}, "run_times": {"this_property": ["The learned potential PET-OMat, relaxations of a supercell with a vacancy (95 atoms, 2 defect positions): 2.8 min on 16 vCPUs (AMD EPYC).", "r²SCAN relaxation in a fixed cell, 27 runs (2×2×2 k-mesh): from 51 s (95 atoms, 14 steps) to 5.8 min (95 atoms, spin-polarised, 11 steps) on 16 vCPUs, summing to 74 min.", "r²SCAN single point, 30 runs (95 atoms, spin-polarised): from 26 s (2×2×2 k-mesh) to 3.8 min (3×3×3 k-mesh) on 16 vCPUs, summing to 41 min.", "r²SCAN single point, 2 runs (32 atoms): 8 s (24 k-points) and 18 s (81 k-points) on 4 vCPUs (AMD EPYC).", "Together these used 31 vCPU-hours.", "Its runs, timed or not, include those on the perfect crystal, but not any shared ones behind its element's energy."]}}